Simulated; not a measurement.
{"formula": "V3MoCr2", "space_group": "P4/mmm", "property": "magnetic ordering temperature, exchange couplings and magnons", "method": {"name": "r²SCAN linear response, with a classical Monte Carlo", "program": "The DFT code and UppASD 6.0.2"}, "notes": ["The spins are turned slightly, with all the electrons free to relax, and the energy is mapped on E = −Σ J e·e over pairs of unit vectors, so a positive J favours parallel spins.", "The Curie–Weiss temperature is much rougher than an ordering temperature, and can have the wrong sign where couplings compete.", "A coupling's neighbours are the number of such pairs that an atom of its first site has, on average.", "An element's sites are numbered as they come in the structure.", "The remaining notes are on the crystal's structure and ground state.", "r²SCAN puts the magnetic metals Cr, Fe and Co too low in energy beside many of their compounds, so one that has been made can seem unstable, most of all where that element is among its competing phases.", "r²SCAN can give a metal moments that are too large, or that the real one lacks, and can choose the wrong order."], "caution": "Some of these results are doubtful; see the notes after them.", "values": {"neel_temperature_K": 839, "mean_field_temperature_K": 1390, "curie_weiss_temperature_K": -2180, "model_keeps_the_order": true, "magnon_bandwidth_meV": 653, "fastest_magnon_speed_km_per_s": 110, "slowest_magnon_speed_km_per_s": 75, "mean_spins_with_what_they_induce_μB": {"V1": 1.22, "V2": 0.7, "Cr": 1.7}, "chief_couplings": [{"pair": "V2–Cr", "distance_Å": 2.56, "neighbours": 4, "spins": "opposed", "J_meV": -60.2}, {"pair": "V2–Cr", "distance_Å": 9.82, "neighbours": 12, "spins": "parallel", "J_meV": 0.5}, {"pair": "V1–Cr", "distance_Å": 2.57, "neighbours": 8, "spins": "opposed", "J_meV": -71.7}, {"pair": "V1–V2", "distance_Å": 2.92, "neighbours": 2, "spins": "parallel", "J_meV": -15.9}, {"pair": "Cr–Cr", "distance_Å": 2.93, "neighbours": 1, "spins": "parallel", "J_meV": 3.7}, {"pair": "Cr–Cr", "distance_Å": 4.22, "neighbours": 4, "spins": "parallel", "J_meV": -10.1}, {"pair": "V1–V1", "distance_Å": 2.98, "neighbours": 4, "spins": "parallel", "J_meV": -37.5}, {"pair": "V2–V2", "distance_Å": 2.98, "neighbours": 4, "spins": "parallel", "J_meV": -7.7}, {"pair": "V2–V2", "distance_Å": 3.12, "neighbours": 1, "spins": "opposed", "J_meV": -7.1}]}, "structure": {"cell": {"a": 2.984, "c": 8.957}, "sites": [["V", "1a", 0, 0, 0], ["V", "2g", 0, 0, 0.3261], ["Mo", "1d", 0.5, 0.5, 0.5], ["Cr", "2h", 0.5, 0.5, 0.1633]], "relaxed_in": "r²SCAN", "starting_structure": "a calculated one from the Alexandria database"}, "ground_state": {"method": "r²SCAN", "program": "dft", "energy_above_hull_meV_per_atom": 44, "magnetic_order": "antiferromagnetic"}, "notes_on_the_results": {"notes": ["In this calculation it is a metal.", "All of one atom's couplings add up to: V1 +371, V2 +202, Cr +446 meV. In such a sum each counts as positive where it favours this order. The model fades them out between 12 and 24 Å, and each sum is of the faded ones, though the chief couplings are given whole. In the model, parallel spins lie 437 meV per spin above this order, with the structure held.", "In the model this order is stable against every small turn, so no spiral, canting or other order lies lower.", "Pairs with the small moments of V2 carry 46% of the couplings. Such moments change their size as they turn, which the model leaves out, so the temperatures are rough. Couplings that oppose this order cancel 33% of those that favour it. The Monte Carlo's figure is sensitive to errors in that share.", "The magnons are from linear spin-wave theory without anisotropy. The higher magnons would be broadened by the electrons' spin flips.", "The response is on a k-mesh of 867 points, with a smearing of 0.1 eV.", "A metal's distant couplings converge slowly. In our test on 142 metals of up to 16 atoms, by the force theorem, a k-mesh 1.5 times as fine, with the couplings faded out by 36 Å, changed the mean-field temperature by a median 1%. It changed those stiffnesses and magnon speeds that we would give as values by a median 3%, and one in ten by over 14%, and it reversed the order's stability against small turns in 9 of the metals."]}, "run_times": {"this_property": ["r²SCAN single point (12 atoms, 98 k-points, spin-polarised, light settings): 11 s on 4 vCPUs (Intel Xeon).", "r²SCAN single point with exchange couplings (12 atoms, 867 k-points, spin-polarised): 21 min on 16 vCPUs (Intel Xeon).", "UppASD, classical Heisenberg Monte Carlo temperature scan with the model's ground state and spin waves (10 spins and 18,080 couplings per cell, supercells of some thousands of spins): 17 min on 4 vCPUs (AMD EPYC).", "Together these used 6.8 vCPU-hours."]}}